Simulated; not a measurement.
{"formula": "CaMg2In9", "space_group": "P4/mmm", "property": "relaxed structure and formation energy", "method": {"name": "r²SCAN", "program": "dft", "known_error": "On alloys and other crystals with few anions or none in our tests, it missed measured formation enthalpies by 0.05 eV per atom and volumes by 1.5% on average. Its competing phases and elements may have used any of our builds. Put on one zero, their energies agreed within 0.13 meV per atom in nine of ten, but about one magnetic run in fifty ended in another state."}, "notes": ["A learned potential took the relaxation's first steps, and DFT finished it. No distortion of lower symmetry was looked for, except any that an order of spins or orbitals brings, so the crystal may be unstable against one.", "The hull is built from a list of measured and predicted phases of these elements, in the same method. Most of those were relaxed by a learned potential and then loosely by DFT, which in a few left the potential's cell as it was.", "The states at the Fermi level are averaged over about 0.1 eV.", "A label such as In1 counts that element's sites, in the structure's order.", "The formation energy is relative to fcc Ca, hcp Mg and tetragonal In.", "Our list of phases has no other structure of this formula, so none was compared."], "structure": {"cell": {"a": 4.637, "c": 13.832}, "sites": [["Ca", "1a", 0, 0, 0], ["Mg", "2g", 0, 0, 0.3335], ["In", "1c", 0.5, 0.5, 0], ["In", "2e", 0, 0.5, 0.5], ["In", "2h", 0.5, 0.5, 0.3355], ["In", "4i", 0, 0.5, 0.174]], "relaxed_in": "r²SCAN", "before_relaxation": {"source": "a calculated one from the Alexandria database", "space_group": "P4/mmm", "cell": {"a": 4.661, "c": 14.068}, "sites": [["Ca", "1a", 0, 0, 0], ["Mg", "2g", 0, 0, 0.3312], ["In", "1c", 0.5, 0.5, 0], ["In", "2e", 0, 0.5, 0.5], ["In", "2h", 0.5, 0.5, 0.3326], ["In", "4i", 0, 0.5, 0.1714]]}}, "values": {"formation_energy_eV_per_atom": -0.179, "energy_above_hull_meV_per_atom": 26, "cohesive_energy_eV_per_atom": 2.44, "band_gap_eV": 0.0, "states_at_fermi_level_per_eV_per_atom": 0.42, "unenhanced_sommerfeld_coefficient_mJ_per_K2_per_mol_of_atoms": 1.0, "density_g_per_cm3": 6.27, "volume_Å3_per_atom": 24.78, "magnetic_order": "none", "dimensions_of_bonding": 3, "is_polar": false, "nearest_neighbours_Å": {"Mg–In": 3.2, "In–In": 3.22, "Ca–In": 3.28}, "neighbours": {"Ca": "12 In (4 at 3.28 and 8 at 3.34 Å) [cuboctahedron]", "Mg": "12 In (4 at 3.20, 4 at 3.27 and 4 at 3.28 Å) [cuboctahedron]", "In1": "4 Ca at 3.28 Å and 8 In at 3.34 Å [cuboctahedron]", "In2": "8 In (4 at 3.25 and 4 at 3.28 Å) and 4 Mg at 3.27 Å [cuboctahedron]", "In3": "8 In (4 at 3.22 and 4 at 3.25 Å) and 4 Mg at 3.28 Å [cuboctahedron]", "In4": "2 Mg at 3.20 Å, 8 In (2 at 3.22, 4 at 3.28 and 2 at 3.34 Å) and 2 Ca at 3.34 Å [cuboctahedron]"}, "lowest_mixture_of_other_formulas": [{"formula": "Mg2In5", "space_group": "P4/mbm", "share_of_atoms": 0.583, "formation_energy_eV_per_atom": -0.096, "structure_is_by_analogy": true}, {"formula": "CaIn2", "space_group": "P6_3/mmc", "share_of_atoms": 0.25, "formation_energy_eV_per_atom": -0.594, "structure_is_from": "the Materials Project"}, {"formula": "In", "share_of_atoms": 0.167}], "energy_above_that_mixture_meV_per_atom": 26}, "notes_on_the_results": {"notes": ["The relaxed crystal is itself among the listed phases, one from Alexandria.", "No moments survive from a start with parallel spins."]}, "run_times": {"relaxation_and_ground_state": ["The learned potential PET-MAD, first guess at the structure, which DFT may not use (12 atoms): 18 s on 4 vCPUs (AMD EPYC).", "r²SCAN single point, 4 runs (12 atoms): from 7 s (128 k-points, light settings) to 21 s (288 k-points) on 4 vCPUs (AMD EPYC), summing to 56 s.", "r²SCAN relaxation (12 atoms, 128 k-points, 5 steps): 10 s on 16 vCPUs (AMD EPYC).", "r²SCAN single point with band energies (12 atoms, 144 k-points, bands at 102 k-points): 14 s on 16 vCPUs (AMD EPYC).", "Together these used 11 vCPU-minutes."]}}